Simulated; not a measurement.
{"formula": "Sr2Al2GeO7", "space_group": "P2_1", "property": "electronic permittivity and Born charges", "method": {"name": "HSE06 perturbation theory, with the ions held, on the structure from r²SCAN", "program": "dft", "known_error": "In our tests of HSE06 on 19 crystals without moments, the electronic permittivity was typically 2% from the measured one, and at worst 35% too low."}, "notes": ["The indices and the reflectance, at normal incidence, hold well below the gap and above the vibrations, and the polarisability is by Clausius and Mossotti's relation. A single permittivity is a mean over directions, and the single index and the reflectance follow from the mean electronic permittivity. The principal indices are listed lowest first, and the birefringence is their spread.", "Tensors have x along a and y in the plane of a and b, and a Born tensor is that of the atom at its site's listed position, with a row for each direction of the field. An element's sites are numbered in the structure's order.", "The structure's stability wasn't tested in HSE06.", "The remaining notes are on the crystal's structure and ground state.", "The gap in r²SCAN is typically 20 to 30% too narrow, by our tests."], "values": {"electronic_permittivity": 2.81, "refractive_index": 1.68, "principal_refractive_indices": [1.674, 1.675, 1.677], "birefringence": 0.003, "reflectance_below_the_gap": 0.064, "electronic_polarisability_Å3_per_formula_unit": 15.0, "electronic_permittivity_tensor": [[2.81, 0, 0], [0, 2.8, 0], [0, 0, 2.8]], "born_charges_e": [{"site": "Sr1", "mean": 2.45, "tensor": [[2.61, 0.1, -0.01], [-0.05, 2.34, -0.25], [0.04, -0.23, 2.39]]}, {"site": "Sr2", "mean": 2.45, "tensor": [[2.52, 0.04, 0.05], [0.02, 2.44, -0.28], [-0.03, -0.31, 2.39]]}, {"site": "Al1", "mean": 2.45, "tensor": [[2.42, 0.04, -0.02], [-0.05, 2.45, -0.01], [0.04, -0.02, 2.48]]}, {"site": "Al2", "mean": 2.63, "tensor": [[2.01, 0.06, -0.01], [-0.15, 2.95, -0.06], [-0.08, 0.04, 2.94]]}, {"site": "Ge", "mean": 2.99, "tensor": [[2.96, 0.04, -0.01], [-0.03, 3.02, 0.02], [0.02, -0.01, 2.99]]}, {"site": "O1", "mean": -1.95, "tensor": [[-2.14, -0.02, 0.03], [-0.03, -1.87, -0.11], [0.01, -0.08, -1.85]]}, {"site": "O2", "mean": -1.77, "tensor": [[-2.14, -0.03, 0.01], [-0.02, -1.58, -0.1], [0.02, -0.15, -1.59]]}, {"site": "O3", "mean": -1.81, "tensor": [[-1.59, 0.1, 0.01], [0.16, -1.63, -0.25], [0, -0.25, -2.22]]}, {"site": "O4", "mean": -1.87, "tensor": [[-1.71, 0.12, 0.11], [0.06, -2.14, -0.2], [0.13, -0.16, -1.77]]}, {"site": "O5", "mean": -1.8, "tensor": [[-1.54, 0, -0.16], [0, -2.25, -0.3], [-0.18, -0.22, -1.61]]}, {"site": "O6", "mean": -1.86, "tensor": [[-1.64, -0.15, -0.1], [-0.13, -1.77, -0.15], [-0.05, -0.25, -2.18]]}, {"site": "O7", "mean": -1.9, "tensor": [[-1.77, -0.09, 0.1], [-0.06, -1.96, 0.53], [0.09, 0.54, -1.97]]}]}, "structure": {"cell": {"a": 5.337, "b": 7.921, "c": 7.93, "beta": 90.72}, "sites": [["Sr", "2a", 0.0058, 0, 0.3988], ["Sr", "2a", 0.0176, 0.3219, 0.0749], ["Al", "2a", 0.4681, 0.5225, 0.8949], ["Al", "2a", 0.4991, 0.6673, 0.25], ["Ge", "2a", 0.4644, 0.8097, 0.6082], ["O", "2a", 0.2101, 0.0236, 0.111], ["O", "2a", 0.2135, 0.3069, 0.3924], ["O", "2a", 0.3114, 0.7452, 0.4184], ["O", "2a", 0.3182, 0.335, 0.8236], ["O", "2a", 0.3187, 0.0051, 0.6519], ["O", "2a", 0.3237, 0.5744, 0.0874], ["O", "2a", 0.3295, 0.6747, 0.7572]], "relaxed_in": "r²SCAN", "starting_structure": "a guess, made by putting other elements into another crystal's structure, and relaxing or resizing it with learned potentials"}, "ground_state": {"method": "r²SCAN", "program": "dft", "energy_above_hull_meV_per_atom": 0, "magnetic_order": "none"}, "run_times": {"this_property": ["HSE06 single point (24 atoms, 8 k-points): 20 s on 16 vCPUs (AMD EPYC).", "HSE06 DFPT permittivity and Born charges with their ground state (24 atoms, 8 k-points, further k-points of its own for the field's response): 71 s on 16 vCPUs (AMD EPYC).", "Together these used 24 vCPU-minutes."]}}